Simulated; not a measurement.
{"formula": "PtTe2", "space_group": "Pnma", "property": "orbital make-up of the electronic states", "method": {"name": "r²SCAN+rVV10, with Löwdin's projections of the states", "program": "our DFT code", "known_error": "In our tests on 61 crystals, our DFT code and VASP agreed within 0.05 eV on a centre and 1 point on a share nine times in ten, but another choice of orbitals often changes a share by 10 to 60% of itself, and typically moves a centre by 0.1 eV, or by 0.3 for an early metal's d and 0.7 for a metal's p."}, "notes": ["Our DFT code projects the states on free atoms' orbitals, made orthogonal by Löwdin's method, and our own script averages over energy, so counts and shares are approximate.", "A shell's centre is the mean energy of the middle 80% of its filled states, over all its element's atoms, and its marks are the means around their 10% and 90% points. Its count includes its share of the bonds, so a formally empty shell has one too.", "Energies are from the Fermi level, and states are counted down to −12 eV, or −17 for Te 5s and Te 5p. A shell may have gaps between its marks, so its centre is a mean and needn't be a level. Weight in a distant band can pull a mark far out, and the centre too.", "Densities of states are of both spins, and are converged to about 5%, except beside narrow peaks and in dips. Those at the Fermi level are averaged over about 0.1 eV, so beside a steep edge they take in its tail.", "The rest of the states lies in shells that aren't named, such as most elements' outer s, or in no orbital, as between the atoms. Most metals' empty p shells aren't projected on, so their neighbours' counts and shares take in part of that weight.", "These states are calculated without spin–orbit coupling, which would split Pt 5d and Te 5p."], "values": {"filled_shells": {"Pt 5d": {"electrons_per_atom": 8.8, "centre_eV": -4.21, "lower_mark_eV": -6.0, "upper_mark_eV": -2.3}, "Te 5s": {"electrons_per_atom": 1.9, "centre_eV": -12.02, "lower_mark_eV": -13.4, "upper_mark_eV": -6.5}, "Te 5p": {"electrons_per_atom": 4.1, "centre_eV": -3.93, "lower_mark_eV": -6.6, "upper_mark_eV": -1.1}}, "states_at_the_fermi_level_per_eV_per_atom": 0.37, "mean_states_per_eV_per_atom_in_ranges_from_the_fermi_level": {"−1.5 to 0 eV": 0.42, "−0.3 to 0 eV": 0.34, "0 to 0.3 eV": 0.44, "0 to 1.5 eV": 0.57}, "shares_at_the_fermi_level_percent": {"Te 5p": 62, "Pt 5d": 27, "Te 5s": 6, "the rest": 4}, "states_at_the_fermi_level_per_eV_per_atom_of_its_element": {"Pt 5d": 0.3, "Te 5s": 0.035, "Te 5p": 0.34}}, "structure": {"cell": {"a": 13.92, "b": 4.047, "c": 5.352}, "sites": [["Pt", "4c", 0.1274, 0.25, 0.0046], ["Te", "4c", 0.3056, 0.25, 0.2225], ["Te", "4c", 0.4563, 0.25, 0.7554]], "relaxed_in": "r²SCAN+rVV10", "starting_structure": "a calculated one from the Alexandria database"}, "ground_state": {"method": "r²SCAN+rVV10", "program": "our DFT code", "energy_above_hull_meV_per_atom": 66, "magnetic_order": "none"}, "notes_on_the_results": {"notes": ["Within 1.5 eV of the Fermi level the density of states, per eV and atom and averaged over about 0.1 eV, is highest (0.77) at +1.45 eV. Within 1.5 eV of the Fermi level it is lowest (0.25) at −0.55 eV.", "The remaining notes are on the crystal's structure and ground state.", "The crystal lies 66 meV per atom above another structure of this formula, a measured one (COD 1537197) in space group P-3m1."]}, "run_times": {"this_property": ["Our DFT code, r²SCAN+rVV10 single point with density of states (12 atoms, 189 k-points, 960-point k-mesh for the density of states): 52 s on 16 vCPUs (Intel Xeon)."]}}